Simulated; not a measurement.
{"material": "amorphous P₀.₇Al₀.₃O₂.₂ on GaN", "family": "amorphous insulators on GaN and silicon carbide", "design": {"channel": "GaN", "host": "P", "guest": "Al", "share": 0.3, "nitrogen": 0}, "what": "one cell of amorphous P₀.₇Al₀.₃O₂.₂", "formula": "Al11O79P25", "method": "Quenched from the melt with the learned potential PET-MAD, which also gave the vibrations, and relaxed with its cell in r²SCAN (our DFT code). The gap with vibrations is from one snapshot, so its difference from the gap at rest is noisy. A gap is at Γ. It passes over one filled level for every 20 anions, and up to as many empty ones that are spread over fewer than ten atoms. The optical permittivity is from r²SCAN in VASP.", "check_against_measurements": {"summary": "Barriers for holes were compared with 18 photoemission values from three groups, mostly of simple oxides on GaN. A change of insulator within one group's values was 0.63 eV off, against 1.03 eV for predicting no change, but among the metal oxides alone it was hardly better than predicting no change. Barriers for electrons failed the same check (1.6 eV off, no better than no change), and oxynitrides, the interface's own dipole and the other properties are unchecked.", "properties": {"barrier for holes": {"bar": "missed, with an error in a change of 0.63 eV, where 0.5 was allowed and predicting no change gives 1.03", "least_change_taken_as_resolved": "0.65 eV"}}, "failed": {"barrier for electrons": "an error in a change of 1.63 eV, against a bar of 0.50 and 1.60 for predicting no change"}}, "known_limit": "Against 12 measured cases on GaN and SiC, ten of this method's conduction edges were within about 0.8 eV, as often high as low. MgO's was about 3 eV too low, and that of an oxide of Al and Ti 1.5 eV too high. So a change in the barrier for electrons between insulators was no better than predicting none.", "caveats": ["By our own rule, a cell is partly crystallised if its cations' strongest Bragg peak is over half a perfect crystal's. Glassy ones have 0.15 to 0.4 of it, and some lie between.", "The hybrid's gaps of these glasses can miss those of real films by about 2 eV either way. Silica's is 9.9 eV against a measured 8.9 (Afanas'ev and Stesmans, 2000), and MgO's barriers on GaN are 2.3 eV for holes and 0.1 for electrons, against a measured 1.2 and 2.8 (Supardan and colleagues, 2019)."], "quench_ps": 13.8, "partly_crystallised": false, "density_g_cm3": 2.021, "optical_permittivity_zz": 1.985, "gap_ev": {"r2scan": 5.685, "hse06": 6.791, "dielectric_dependent_pbe0": 10.239, "dielectric_dependent_pbe0_with_vibrations": 9.532}, "cations": {"Al": {"anions_around": 4.364, "median_bond_angstrom": 1.778}, "P": {"anions_around": 4.0, "median_bond_angstrom": 1.541}}, "largest_force_left_ev_angstrom": 0.043, "structure_from_learned_potential": {"lattice_angstrom": [[12.365, 0.0, 0.0], [0.0, 12.365, 0.0], [0.0, 0.0, 12.365]], "sites_fractional": [["O", 0.3459, 0.9518, 0.1883], ["O", 0.0145, 0.5623, 0.7847], ["O", 0.6647, 0.7189, 0.4242], ["O", 0.5383, 0.4173, 0.6524], ["P", 0.4823, 0.3079, 0.6738], ["O", 0.5123, 0.9063, 0.7036], ["O", 0.2112, 0.2756, 0.2955], ["P", 0.1628, 0.8453, 0.6907], ["P", 0.9061, 0.5014, 0.802], ["P", 0.0953, 0.515, 0.2934], ["O", 0.9818, 0.4824, 0.3527], ["Al", 0.0235, 0.1154, 0.1542], ["P", 0.3745, 0.9884, 0.3028], ["O", 0.6754, 0.7287, 0.0082], ["Al", 0.7196, 0.2531, 0.3423], ["O", 0.8037, 0.6988, 0.5733], ["Al", 0.4977, 0.5428, 0.6003], ["P", 0.4158, 0.1525, 0.0705], ["P", 0.516, 0.5359, 0.9316], ["P", 0.862, 0.5747, 0.5855], ["O", 0.8284, 0.5544, 0.7054], ["O", 0.434, 0.114, 0.499], ["O", 0.7386, 0.1829, 0.2132], ["O", 0.6579, 0.3679, 0.2596], ["P", 0.675, 0.4848, 0.2283], ["P", 0.3141, 0.6008, 0.552], ["O", 0.4533, 0.7415, 0.3269], ["O", 0.3373, 0.0884, 0.9993], ["O", 0.0084, 0.406, 0.0074], ["O", 0.3215, 0.3338, 0.8922], ["O", 0.398, 0.5248, 0.4954], ["Al", 0.388, 0.8591, 0.7588], ["O", 0.1055, 0.9541, 0.6618], ["O", 0.9353, 0.8578, 0.9841], ["O", 0.2955, 0.7055, 0.4879], ["O", 0.2915, 0.6061, 0.9676], ["P", 0.6838, 0.7151, 0.5439], ["P", 0.8949, 0.7865, 0.0784], ["O", 0.8391, 0.337, 0.3662], ["O", 0.1877, 0.0578, 0.8718], ["O", 0.9123, 0.0625, 0.2265], ["O", 0.237, 0.915, 0.0089], ["O", 0.0593, 0.6338, 0.255], ["O", 0.2263, 0.6103, 0.7831], ["P", 0.09, 0.7229, 0.1687], ["O", 0.5864, 0.5518, 0.2795], ["O", 0.719, 0.9919, 0.2563], ["O", 0.1651, 0.1014, 0.1896], ["O", 0.7867, 0.5224, 0.291], ["O", 0.5075, 0.0953, 0.1226], ["O", 0.8999, 0.4097, 0.1834], ["O", 0.6066, 0.026, 0.5614], ["P", 0.673, 0.8016, 0.1061], ["O", 0.6136, 0.2007, 0.4348], ["O", 0.5085, 0.288, 0.8039], ["O", 0.1493, 0.8499, 0.8162], ["O", 0.0199, 0.2558, 0.1505], ["O", 0.3204, 0.9184, 0.3862], ["O", 0.8086, 0.0261, 0.9891], ["O", 0.6648, 0.8351, 0.5921], ["Al", 0.0875, 0.9816, 0.8026], ["P", 0.3561, 0.623, 0.0779], ["O", 0.6542, 0.7414, 0.2095], ["Al", 0.2747, 0.8473, 0.1278], ["O", 0.498, 0.9928, 0.3086], ["O", 0.6974, 0.5128, 0.1098], ["O", 0.1733, 0.8012, 0.217], ["O", 0.6294, 0.5591, 0.9026], ["O", 0.3223, 0.5493, 0.1621], ["O", 0.1873, 0.5125, 0.3639], ["O", 0.0964, 0.442, 0.1898], ["O", 0.8427, 0.5454, 0.9001], ["O", 0.3637, 0.7442, 0.0954], ["P", 0.3224, 0.6345, 0.8473], ["P", 0.2474, 0.1782, 0.2428], ["P", 0.5459, 0.1432, 0.5201], ["P", 0.8759, 0.4343, 0.3059], ["O", 0.3667, 0.9607, 0.855], ["O", 0.803, 0.1296, 0.3861], ["Al", 0.7501, 0.5961, 0.9936], ["P", 0.9193, 0.9937, 0.9655], ["O", 0.8688, 0.6712, 0.0562], ["Al", 0.5771, 0.6889, 0.314], ["O", 0.9581, 0.001, 0.8479], ["Al", 0.0981, 0.6045, 0.6732], ["O", 0.4837, 0.862, 0.5113], ["O", 0.1146, 0.6847, 0.0599], ["O", 0.5624, 0.2163, 0.6276], ["Al", 0.383, 0.7977, 0.4297], ["O", 0.5985, 0.8988, 0.098], ["O", 0.9076, 0.3838, 0.7891], ["P", 0.7986, 0.0879, 0.2705], ["O", 0.3251, 0.1053, 0.3147], ["O", 0.1111, 0.7463, 0.6435], ["O", 0.3771, 0.7444, 0.8428], ["O", 0.3926, 0.6298, 0.6505], ["O", 0.9792, 0.7942, 0.1729], ["O", 0.3685, 0.2958, 0.6493], ["O", 0.8066, 0.5068, 0.5056], ["P", 0.4366, 0.3182, 0.9037], ["O", 0.2851, 0.8533, 0.6631], ["O", 0.7941, 0.8473, 0.1229], ["O", 0.2074, 0.5533, 0.5872], ["P", 0.0089, 0.3742, 0.1195], ["P", 0.2778, 0.9983, 0.9295], ["Al", 0.5899, 0.002, 0.1978], ["O", 0.9828, 0.5915, 0.5775], ["O", 0.474, 0.2311, 0.9916], ["O", 0.4309, 0.5539, 0.8389], ["O", 0.6085, 0.6346, 0.5983], ["O", 0.5036, 0.4135, 0.9601], ["O", 0.4798, 0.5988, 0.0338], ["O", 0.3398, 0.2136, 0.1481], ["O", 0.0118, 0.041, 0.035], ["P", 0.5605, 0.9109, 0.5902]]}, "structure_after_r2scan": {"lattice_angstrom": [[12.057, -0.383, 0.177], [-0.383, 12.186, 0.532], [0.177, 0.532, 13.101]], "sites_fractional": [["O", 0.3748, 0.9326, 0.1739], ["O", 0.9949, 0.5662, 0.7955], ["O", 0.683, 0.7127, 0.4165], ["O", 0.5202, 0.4063, 0.6428], ["P", 0.4719, 0.2869, 0.6677], ["O", 0.5203, 0.8865, 0.6864], ["O", 0.2497, 0.274, 0.2624], ["P", 0.1601, 0.8555, 0.7036], ["P", 0.8752, 0.5202, 0.8248], ["P", 0.0896, 0.5147, 0.3043], ["O", 0.9707, 0.478, 0.3661], ["Al", 0.028, 0.1317, 0.1431], ["P", 0.3879, 0.9749, 0.2799], ["O", 0.6799, 0.7635, 0.0214], ["Al", 0.7017, 0.2488, 0.3386], ["O", 0.7975, 0.7004, 0.5778], ["Al", 0.4782, 0.5357, 0.5977], ["P", 0.4411, 0.1526, 0.0537], ["P", 0.5094, 0.5359, 0.9221], ["P", 0.8475, 0.5743, 0.6031], ["O", 0.8066, 0.5507, 0.7176], ["O", 0.4128, 0.0991, 0.5039], ["O", 0.7096, 0.1573, 0.223], ["O", 0.6584, 0.3621, 0.2433], ["P", 0.678, 0.4861, 0.2209], ["P", 0.2952, 0.5988, 0.5655], ["O", 0.4594, 0.7196, 0.3484], ["O", 0.3929, 0.0706, 0.981], ["O", 0.9558, 0.4652, 0.0736], ["O", 0.3437, 0.3309, 0.8849], ["O", 0.3678, 0.5184, 0.5109], ["Al", 0.3919, 0.8606, 0.7524], ["O", 0.1149, 0.971, 0.6779], ["O", 0.9462, 0.8739, 0.9875], ["O", 0.2804, 0.7056, 0.4987], ["O", 0.2776, 0.5992, 0.9676], ["P", 0.6828, 0.7133, 0.5311], ["P", 0.9059, 0.7977, 0.0829], ["O", 0.7917, 0.3504, 0.3982], ["O", 0.2154, 0.0555, 0.8836], ["O", 0.9149, 0.0882, 0.2266], ["O", 0.2778, 0.8958, 0.9983], ["O", 0.0541, 0.6274, 0.2489], ["O", 0.2143, 0.6111, 0.7914], ["P", 0.0986, 0.7154, 0.1585], ["O", 0.5987, 0.5456, 0.2848], ["O", 0.7361, 0.9742, 0.2821], ["O", 0.1641, 0.1035, 0.1812], ["O", 0.8012, 0.5167, 0.2677], ["O", 0.5255, 0.1123, 0.1236], ["O", 0.9028, 0.3467, 0.2408], ["O", 0.6004, 0.0263, 0.5468], ["P", 0.6833, 0.8255, 0.1163], ["O", 0.5933, 0.1994, 0.4262], ["O", 0.514, 0.2622, 0.7874], ["O", 0.1517, 0.8538, 0.8231], ["O", 0.0332, 0.2748, 0.1194], ["O", 0.3226, 0.9018, 0.3612], ["O", 0.8122, 0.0327, 0.9778], ["O", 0.6641, 0.8366, 0.5611], ["Al", 0.1082, 0.9935, 0.8113], ["P", 0.3451, 0.5939, 0.0704], ["O", 0.6466, 0.7524, 0.2102], ["Al", 0.3121, 0.8244, 0.1138], ["O", 0.5111, 0.9921, 0.2995], ["O", 0.6888, 0.5292, 0.109], ["O", 0.1988, 0.7802, 0.1973], ["O", 0.6102, 0.6102, 0.9173], ["O", 0.2886, 0.5313, 0.1569], ["O", 0.1804, 0.5205, 0.3725], ["O", 0.0914, 0.4314, 0.2196], ["O", 0.8222, 0.5975, 0.8967], ["O", 0.3891, 0.7131, 0.082], ["P", 0.311, 0.6342, 0.8524], ["P", 0.2641, 0.1736, 0.2144], ["P", 0.5281, 0.1357, 0.5152], ["P", 0.8643, 0.4228, 0.3246], ["O", 0.3882, 0.9662, 0.8345], ["O", 0.8052, 0.1442, 0.3781], ["Al", 0.7401, 0.6294, 0.9999], ["P", 0.9285, 0.0106, 0.9639], ["O", 0.867, 0.6838, 0.0643], ["Al", 0.5865, 0.6818, 0.3193], ["O", 0.9808, 0.0271, 0.8555], ["Al", 0.0822, 0.6119, 0.6886], ["O", 0.4709, 0.8612, 0.506], ["O", 0.1097, 0.6779, 0.0567], ["O", 0.5521, 0.2087, 0.6115], ["Al", 0.3805, 0.7877, 0.4266], ["O", 0.6251, 0.9316, 0.1096], ["O", 0.8569, 0.4023, 0.8538], ["P", 0.8018, 0.0848, 0.2814], ["O", 0.3391, 0.0918, 0.2773], ["O", 0.0964, 0.7593, 0.6637], ["O", 0.3715, 0.7472, 0.8428], ["O", 0.3817, 0.6237, 0.6512], ["O", 0.999, 0.7989, 0.1643], ["O", 0.354, 0.2605, 0.6604], ["O", 0.7916, 0.5057, 0.5311], ["P", 0.4612, 0.3136, 0.881], ["O", 0.2837, 0.8581, 0.6689], ["O", 0.813, 0.8583, 0.1359], ["O", 0.1835, 0.5527, 0.6097], ["P", 0.9959, 0.3843, 0.148], ["P", 0.3121, 0.9916, 0.9214], ["Al", 0.6184, 0.0291, 0.2036], ["O", 0.9717, 0.5958, 0.5964], ["O", 0.5038, 0.2426, 0.9783], ["O", 0.4183, 0.5585, 0.8416], ["O", 0.5932, 0.633, 0.582], ["O", 0.5432, 0.4197, 0.8955], ["O", 0.4511, 0.5282, 0.0308], ["O", 0.3424, 0.2014, 0.107], ["O", 0.0128, 0.0595, 0.0363], ["P", 0.5569, 0.903, 0.5743]]}, "run_times": ["r²SCAN and HSE06 on the channel's crystal in our DFT code (4 atoms): 11 s on 16 vCPUs (Intel Xeon).", "melt, quench and vibrations of the glass with PET-MAD, 6 runs (115 atoms): 2,138 to 3,183 s each on 4 vCPUs (AMD EPYC).", "r²SCAN relaxation of the glass in our DFT code, 6 runs (115 atoms): 130 to 1,609 s each on 16 vCPUs (AMD EPYC, Intel Xeon).", "levels of the glass in our DFT code, once with HSE06 and twice with dielectric-dependent PBE0, 6 runs (115 atoms): 221 to 770 s each on 16 vCPUs (AMD EPYC, Intel Xeon).", "melt and quench of the insulator on the channel with PET-MAD, 10 runs (292 atoms): 754 to 2,223 s each on 16 vCPUs (AMD EPYC, Intel Xeon).", "r²SCAN relaxation of the stack in our DFT code, 10 runs (382 atoms): 511 to 1,239 s each on 16 vCPUs (AMD EPYC, Intel Xeon)."]}